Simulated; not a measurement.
{"formula": "CsBa2Cr2H11", "space_group": "I4/mmm", "property": "magnetic ordering temperature, exchange couplings and magnons", "method": {"name": "r²SCAN linear response, with a classical Monte Carlo", "program": "The DFT code and UppASD 6.0.2"}, "notes": ["The spins are turned slightly, with all the electrons free to relax, and the energy is mapped on E = −Σ J e·e over pairs of unit vectors, so a positive J favours parallel spins.", "The magnons are from linear spin-wave theory without anisotropy.", "The Curie–Weiss temperature is much rougher than an ordering temperature, and can have the wrong sign where couplings compete.", "A coupling's neighbours are the number of such pairs that an atom of its first site has, on average.", "With the same couplings, quantum spins S would have mean-field and Curie–Weiss temperatures (S + 1)/S times as large as these classical ones.", "The remaining notes are on the crystal's structure and ground state.", "r²SCAN can choose the wrong magnetic order, or give one to a crystal that really has none."], "caution": "The crystal's structure or ground state is in some doubt; see the notes after the results.", "values": {"neel_temperature_K": 13, "mean_field_temperature_K": 156, "curie_weiss_temperature_K": -160, "model_keeps_the_order": true, "magnon_bandwidth_meV": 13, "fastest_magnon_speed_km_per_s": 7.2, "slowest_magnon_speed_km_per_s": 2.7, "mean_spins_with_what_they_induce_μB": {"Cr": 3.0}, "chief_couplings": [{"pair": "Cr–Cr", "distance_Å": 3.46, "neighbours": 1, "spins": "opposed", "J_meV": -38.0}, {"pair": "Cr–Cr", "distance_Å": 5.57, "neighbours": 4, "spins": "opposed", "J_meV": -0.7}, {"pair": "Cr–Cr", "distance_Å": 5.93, "neighbours": 4, "spins": "parallel", "J_meV": -0.08}]}, "structure": {"cell": {"a": 5.934, "c": 14.252}, "sites": [["Cs", "2a", 0, 0, 0], ["Ba", "4d", 0, 0.5, 0.25], ["Cr", "4e", 0, 0, 0.3784], ["H", "2b", 0, 0, 0.5], ["H", "4e", 0, 0, 0.2565], ["H", "16m", 0.2058, 0.2058, 0.3689]], "relaxed_in": "r²SCAN", "starting_structure": "a guess, made by putting other elements into another crystal's structure, and relaxing or resizing it with learned potentials"}, "ground_state": {"method": "r²SCAN", "program": "dft", "energy_above_hull_meV_per_atom": 0, "magnetic_order": "antiferromagnetic"}, "notes_on_the_results": {"notes": ["In this calculation it is an insulator.", "All of one atom's couplings add up to: Cr +40.3 meV. In such a sum each counts as positive where it favours this order. The model fades them out between 7 and 14 Å, and each sum is of the faded ones, though the chief couplings are given whole. In the model, parallel spins lie 41 meV per spin above this order, with the structure held.", "In the model this order is stable against every small turn, so no spiral, canting or other order lies lower.", "The response is on a k-mesh of 75 points, with a smearing of 0.05 eV.", "For Cr, Mn, Fe and Ni, r²SCAN's couplings are usually too strong (judging by Alaei et al., arXiv:2504.15764). Classical spins order too low, which partly hides that in the temperature.", "The remaining notes are on the crystal's structure and ground state.", "Without a U, the gap in r²SCAN of a compound with moments on an open d shell can be several times too narrow."]}, "run_times": {"this_property": ["r²SCAN single point (16 atoms, 75 k-points, spin-polarised, light settings): 15 s on 4 vCPUs (Intel Xeon).", "r²SCAN single point with exchange couplings (16 atoms, 75 k-points, spin-polarised): 6.8 min on 4 vCPUs (Intel Xeon).", "UppASD, classical Heisenberg Monte Carlo temperature scan with the model's ground state and spin waves (2 spins and 94 couplings per cell, supercells of some thousands of spins): 1.7 min on 2 vCPUs (Intel Xeon).", "Together these used 32 vCPU-minutes."]}}